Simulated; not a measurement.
{"formula": "Fe(AsF3)2(AsF6)2", "space_group": "P2_1/c", "property": "phonon spectrum", "method": {"name": "harmonic phonons by finite displacements in r²SCAN+U+rVV10", "program": "The DFT code for the forces and phonopy 4.13 for the interpolation, with our own scripts for the force constants and sums", "known_error": "In our tests of r²SCAN on magnetic insulators, mostly with a U, the highest optical frequency at Γ, without any longitudinal shift, was typically 1% from the measured one and at worst 35% (17 crystals), and the entropy, which lacks the spins' part, up to 22% too low (4)."}, "notes": ["The force constants are from frozen waves at 8 distinct wavevectors, on a superlattice that is at least 14 Å across.", "The LO–TO splitting is from Born charges and ε∞ found by perturbation theory with PBEsol+U, on the crystal as relaxed in PBEsol+U, with a U of 3.5 eV on Fe, so the longitudinal modes and the highest frequency are less sure than the rest.", "The optical frequencies at Γ are without the shift of the longitudinal modes.", "The sums over the modes are given whether or not the crystal survives to each temperature, and leave out anharmonicity, thermal expansion and the spins' part.", "An instability between the calculated wavevectors could be missed, as could a weak one to a uniform strain.", "The Debye temperature is that of a Debye spectrum with the same mean frequency, and can lie far from the usual one, which rests on the sound waves.", "Wavevectors q are in the reciprocal axes of the conventional cell.", "The remaining notes are on the crystal's structure and ground state.", "In our tests on five chlorides and bromides, the gap in r²SCAN with a U was up to 1.5 eV too narrow. We have tested no fluoride, whose gap may be several eV too narrow.", "r²SCAN+U+rVV10 can choose the wrong magnetic order, or give one to a crystal that really has none."], "caution": "Some of these results are doubtful; see the notes after them.", "structure": {"cell": {"a": 7.181, "b": 12.197, "c": 9.791, "beta": 133.18}, "sites": [["Fe", "2a", 0, 0, 0], ["As", "2b", 0.5, 0, 0], ["As", "2d", 0.5, 0, 0.5], ["As", "4e", 0.0916, 0.2064, 0.5298], ["F", "4e", 0.0496, 0.7515, 0.6902], ["F", "4e", 0.0353, 0.1593, 0.0791], ["F", "4e", 0.2086, 0.0424, 0.9334], ["F", "4e", 0.2133, 0.0452, 0.4257], ["F", "4e", 0.337, 0.5431, 0.7681], ["F", "4e", 0.3284, 0.5437, 0.2741], ["F", "4e", 0.393, 0.2446, 0.6326], ["F", "4e", 0.4508, 0.6261, 0.0467], ["F", "4e", 0.5264, 0.1273, 0.9399]], "relaxed_in": "r²SCAN+U+rVV10 (U = 2.5 eV on Fe)", "starting_structure": "a calculated one from the Materials Project"}, "values": {"has_imaginary_modes": false, "highest_frequency_cm-1": 776, "optical_frequencies_at_gamma_cm-1": [30, 35, 47, 47, 50, 50, 51, 51, 55, 56, 61, 61, 64, 66, 69, 70, 74, 76, 77, 79, 83, 83, 83, 84, 87, 88, 90, 93, 94, 95, 96, 106, 107, 112, 116, 118, 120, 123, 129, 129, 131, 159, 165, 188, 188, 192, 192, 206, 215, 219, 219, 226, 229, 241, 241, 244, 248, 258, 259, 263, 265, 269, 271, 276, 279, 293, 293, 296, 297, 310, 315, 323, 331, 340, 340, 340, 341, 347, 350, 363, 366, 366, 368, 369, 370, 373, 376, 376, 377, 380, 381, 383, 384, 386, 388, 426, 428, 430, 436, 437, 482, 506, 510, 523, 531, 576, 581, 585, 586, 592, 599, 599, 602, 605, 606, 674, 675, 679, 679, 680, 681, 681, 681, 686, 690, 719, 720, 721, 722, 727, 734, 738, 738, 755, 771], "highest_longitudinal_frequency_at_gamma_cm-1": 776, "frequencies_at_zone_boundary_cm-1": {"q = (0, 1/2, 0)": [20, 20, 21, 21, 33, 33, 49, 49, 51, 51, 57, 57, 60, 60, 64, 64, 67, 67, 74, 74, 74, 74, 80, 80, 82, 82, 85, 85, 91, 91, 94, 94, 99, 99, 105, 105, 116, 116, 118, 118, 127, 127, 131, 131, 162, 162, 188, 188, 192, 192, 209, 209, 219, 219, 229, 229, 241, 241, 246, 246, 258, 258, 264, 264, 273, 273, 276, 276, 293, 293, 297, 297, 312, 312, 327, 327, 340, 340, 343, 343, 350, 350, 364, 364, 368, 368, 370, 370, 376, 376, 377, 377, 381, 381, 384, 384, 389, 389, 428, 428, 436, 436, 454, 454, 521, 521, 539, 539, 580, 580, 586, 586, 597, 597, 599, 599, 606, 606, 674, 674, 679, 679, 681, 681, 682, 682, 688, 688, 721, 721, 722, 722, 733, 733, 743, 743, 771, 771], "q = (1/2, 0, 0)": [27, 33, 41, 46, 46, 47, 47, 51, 51, 53, 54, 55, 60, 61, 64, 66, 66, 68, 68, 71, 73, 75, 81, 82, 86, 88, 90, 91, 92, 96, 98, 98, 101, 102, 106, 108, 109, 112, 117, 118, 118, 118, 127, 128, 128, 129, 197, 202, 219, 219, 227, 228, 236, 237, 238, 240, 241, 243, 243, 244, 260, 262, 264, 265, 265, 266, 271, 273, 274, 281, 286, 293, 312, 314, 331, 335, 335, 337, 341, 342, 350, 351, 359, 359, 371, 371, 373, 374, 379, 379, 380, 381, 382, 385, 385, 387, 388, 390, 404, 408, 411, 414, 461, 466, 502, 506, 536, 537, 542, 550, 576, 577, 585, 588, 598, 603, 652, 654, 676, 677, 681, 681, 681, 682, 683, 683, 689, 697, 711, 723, 724, 730, 732, 734, 739, 745, 765, 766], "q = (0, 1/2, 1/2)": [31, 31, 42, 42, 42, 42, 44, 44, 53, 53, 58, 58, 60, 60, 60, 60, 65, 65, 70, 70, 73, 73, 76, 76, 86, 86, 88, 88, 94, 94, 99, 99, 105, 105, 113, 113, 115, 115, 116, 116, 124, 124, 128, 128, 132, 132, 191, 191, 206, 206, 220, 220, 230, 230, 235, 235, 242, 242, 245, 245, 262, 262, 265, 265, 272, 272, 272, 272, 286, 286, 295, 295, 313, 313, 328, 328, 341, 341, 343, 343, 345, 345, 362, 362, 373, 373, 374, 374, 376, 376, 379, 379, 380, 380, 387, 387, 393, 393, 406, 406, 432, 432, 453, 453, 506, 506, 545, 545, 550, 550, 584, 584, 590, 590, 598, 598, 642, 642, 680, 680, 680, 680, 682, 682, 683, 683, 693, 693, 717, 717, 725, 725, 734, 734, 751, 751, 758, 758], "q = (1/2, 1/2, 0)": [32, 32, 38, 38, 44, 44, 52, 52, 55, 55, 57, 57, 62, 62, 66, 66, 67, 67, 70, 70, 75, 75, 83, 83, 85, 85, 89, 89, 95, 95, 96, 96, 100, 100, 108, 108, 111, 111, 114, 114, 121, 121, 126, 126, 129, 129, 200, 200, 219, 219, 227, 227, 238, 238, 239, 239, 242, 242, 243, 243, 263, 263, 264, 264, 267, 267, 268, 268, 279, 279, 290, 290, 313, 313, 332, 332, 336, 336, 342, 342, 350, 350, 359, 359, 371, 371, 374, 374, 379, 379, 381, 381, 384, 384, 385, 385, 390, 390, 407, 407, 413, 413, 459, 459, 508, 508, 536, 536, 544, 544, 577, 577, 586, 586, 600, 600, 654, 654, 676, 676, 681, 681, 682, 682, 683, 683, 691, 691, 714, 714, 727, 727, 735, 735, 747, 747, 763, 763], "q = (0, 0, 1/2)": [32, 32, 33, 33, 42, 42, 48, 48, 51, 51, 57, 57, 58, 58, 62, 62, 67, 67, 70, 70, 74, 74, 76, 76, 87, 87, 89, 89, 94, 94, 98, 98, 100, 100, 112, 112, 114, 114, 118, 118, 124, 124, 128, 128, 132, 132, 191, 191, 207, 207, 220, 220, 229, 229, 235, 235, 242, 242, 245, 245, 262, 262, 265, 265, 269, 269, 276, 276, 284, 284, 295, 295, 313, 313, 328, 328, 341, 341, 343, 343, 346, 346, 362, 362, 373, 373, 374, 374, 376, 376, 379, 379, 380, 380, 388, 388, 394, 394, 406, 406, 431, 431, 456, 456, 506, 506, 540, 540, 553, 553, 584, 584, 588, 588, 599, 599, 642, 642, 680, 680, 680, 680, 681, 681, 683, 683, 694, 694, 720, 720, 725, 725, 733, 733, 746, 746, 761, 761], "q = (1/2, 0, 1/2)": [33, 33, 35, 35, 40, 40, 49, 49, 55, 55, 55, 55, 56, 56, 62, 62, 66, 66, 68, 68, 71, 71, 78, 78, 81, 81, 87, 87, 93, 93, 96, 96, 101, 101, 107, 107, 112, 112, 116, 116, 121, 121, 128, 128, 161, 161, 189, 189, 201, 201, 220, 220, 229, 229, 237, 237, 239, 239, 247, 247, 259, 259, 262, 262, 265, 265, 274, 274, 285, 285, 296, 296, 312, 312, 333, 333, 335, 335, 344, 344, 346, 346, 370, 370, 371, 371, 376, 376, 376, 376, 377, 377, 380, 380, 380, 380, 394, 394, 409, 409, 426, 426, 464, 464, 507, 507, 539, 539, 547, 547, 587, 587, 598, 598, 606, 606, 630, 630, 679, 679, 680, 680, 681, 681, 682, 682, 689, 689, 719, 719, 728, 728, 732, 732, 738, 738, 765, 765], "q = (1/2, 1/2, 1/2)": [33, 33, 38, 38, 43, 43, 44, 44, 49, 49, 59, 59, 60, 60, 65, 65, 65, 65, 68, 68, 74, 74, 77, 77, 80, 80, 86, 86, 95, 95, 96, 96, 102, 102, 103, 103, 112, 112, 118, 118, 122, 122, 126, 126, 160, 160, 189, 189, 203, 203, 220, 220, 228, 228, 238, 238, 239, 239, 247, 247, 259, 259, 261, 261, 269, 269, 270, 270, 286, 286, 296, 296, 312, 312, 332, 332, 334, 334, 344, 344, 346, 346, 369, 369, 373, 373, 375, 375, 376, 376, 378, 378, 380, 380, 380, 380, 393, 393, 409, 409, 427, 427, 460, 460, 508, 508, 542, 542, 543, 543, 587, 587, 597, 597, 606, 606, 630, 630, 679, 679, 681, 681, 681, 681, 682, 682, 689, 689, 717, 717, 728, 728, 729, 729, 746, 746, 762, 762]}, "dispersion_cm-1": {"(ζ, 0, 0)": {"ζ = 0": [0, 0, 0, 30, 35, 47, 47, 50, 51, 51, 51, 55, 56, 61, 61, 64, 67, "…", 734, 738, 742, 755, 772], "ζ = 1/4*": [22, 26, 37, 40, 43, 46, 48, 48, 50, 53, 53, 56, 59, 62, 63, 64, "…", 734, 740, 743, 761, 768], "ζ = 1/2": [27, 33, 41, 46, 46, 47, 47, 51, 51, 53, 54, 55, 60, 61, 64, "…", 734, 739, 745, 765, 766]}, "(0, ζ, 0)": {"ζ = 0": [0, 0, 0, 31, 36, 47, 49, 50, 50, 51, 51, 55, 56, 61, 61, 64, 66, "…", 734, 738, 748, 769, 771], "ζ = 1/4*": [10, 11, 17, 28, 30, 45, 48, 50, 51, 53, 54, 54, 58, 62, 62, "…", 733, 740, 747, 770, 771], "ζ = 1/2": [20, 20, 21, 21, 33, 33, 49, 49, 51, 51, 57, 57, 60, 60, 64, 64, 67, 67, 74, 74, 74, 74, 80, 80, 82, 82, 85, 85, 91, 91, "…", 721, 721, 722, 722, 733, 733, 743, 743, 771, 771]}, "(0, 0, ζ)": {"ζ = 0": [0, 0, 0, 30, 35, 47, 47, 50, 50, 51, 51, 55, 56, 61, 61, 64, 68, "…", 734, 738, 745, 755, 772], "ζ = 1/4*": [18, 18, 33, 34, 39, 45, 47, 47, 50, 51, 55, 57, 58, 59, 62, "…", 734, 742, 746, 756, 768], "ζ = 1/2": [32, 32, 33, 33, 42, 42, 48, 48, 51, 51, 57, 57, 58, 58, 62, 62, 67, 67, 70, 70, 74, 74, 76, 76, 87, 87, 89, 89, 94, 94, "…", 720, 720, 725, 725, 733, 733, 746, 746, 761, 761]}}, "density_of_states": {"bin_width_cm-1": 40, "percent_of_modes": [3, 14, 12, 4, 1, 7, 8, 4, 6, 12, 3, 1, 1, 3, 4, 1, 3, 6, 5, 1]}, "mean_frequency_cm-1": 321, "mean_frequency_by_element_cm-1": {"Fe": 210, "As": 281, "F": 337}, "debye_temperature_of_the_mean_frequency_K": 617, "widest_gap_cm-1": 22, "branch_groups": [{"branches": 46, "range_cm-1": [0, 165], "kinetic_energy_percent": {"F": 69, "As": 26}}, {"branches": 14, "range_cm-1": [187, 248], "kinetic_energy_percent": {"F": 81, "Fe": 14}}, {"branches": 12, "range_cm-1": [258, 302], "kinetic_energy_percent": {"F": 87}}, {"branches": 10, "range_cm-1": [310, 351], "kinetic_energy_percent": {"F": 82, "As": 10}}, {"branches": 16, "range_cm-1": [359, 396], "kinetic_energy_percent": {"F": 84, "As": 15}}, {"branches": 6, "range_cm-1": [404, 482], "kinetic_energy_percent": {"F": 71, "As": 24}}, {"branches": 14, "range_cm-1": [502, 654], "kinetic_energy_percent": {"F": 91}}, {"branches": 10, "range_cm-1": [674, 705], "kinetic_energy_percent": {"F": 85, "As": 15}}, {"branches": 10, "range_cm-1": [711, 776], "kinetic_energy_percent": {"F": 73, "As": 27}}], "zero_point_energy_meV_per_atom": 59.8, "vibrational_free_energy_meV_per_atom": {"50 K": 59, "100 K": 56, "200 K": 41, "298 K": 19, "600 K": -86, "1000 K": -282}, "vibrational_entropy_J_per_K_mol_atoms": {"50 K": 3.8, "100 K": 9.1, "200 K": 18.2, "298 K": 25.4, "600 K": 40.6, "1000 K": 52.8}, "isochoric_heat_capacity_J_per_K_mol_atoms": {"50 K": 5.6, "100 K": 10.0, "200 K": 16.3, "298 K": 19.7, "600 K": 23.3, "1000 K": 24.3}, "isochoric_specific_heat_at_298_K_J_per_g_K": 0.649, "mean_on_site_force_constant_N_per_m": {"Fe": 187, "As": 634, "F": 180}, "rms_displacement_along_one_axis_at_298_K_Å": null, "rms_displacement_along_one_axis_at_0_K_Å": {"Fe": 0.049, "As": 0.049, "F": 0.073}, "rms_displacement_by_axis_at_298_K_Å": null}, "ground_state": {"method": "r²SCAN+U+rVV10", "program": "dft", "energy_above_hull_meV_per_atom": 4, "magnetic_order": "ferromagnetic", "kind_of_order_is_decided_in_this_method": false}, "notes_on_the_results": {"notes": ["The zone's boundary is listed only where a wave doubles the cell. The softest mode there has 49% of its kinetic energy on F and 41% on As, and moves the atoms mostly along a.", "In the interpolation, a few waves near zero frequency give 11% of the atoms' mass-weighted mean square displacement when warm. So the displacements at 298 K are unsettled and may be far off, and those at 0 K and the sums at 50 to 200 K are less sure than the rest.", "The forces are those of its calculated ferromagnetic order at 0 K.", "The dispersion's lines are in the reciprocal axes of the conventional cell, and run from Γ up to the wave that doubles the primitive cell. A point with * is interpolated, which is least sure for the lowest branches, and can make a real mode imaginary. At ζ = 0 the longitudinal modes have their shift for that direction. Here the interpolation may well make the lowest modes too soft. Only the lowest and the highest modes are listed, and … stands for the rest.", "The remaining notes are on the crystal's structure and ground state.", "The magnetic order is undecided, since the lowest states are too close to rank with confidence. The spins lie 7.2 Å or more apart and hardly couple, so they would be paramagnetic at all but the lowest temperatures.", "The gap depends on the order: in r²SCAN+U+rVV10 and on the same k-points, another state, with opposed spins and no net moment, has a gap that is 0.07 eV wider."]}, "run_times": {"this_property": ["r²SCAN+U+rVV10 single point, 327 runs (spin-polarised): from 54 s (46 atoms, 32 k-points) to 5.2 min (92 atoms, 16 k-points) on 16 vCPUs, summing to 17 h.", "PBEsol+U single point, 2 runs (46 atoms, 16 k-points, spin-polarised): 17 to 21 s each on 16 vCPUs (AMD EPYC).", "PBEsol+U search for the lowest filling of the orbitals (46 atoms, 4 k-points, spin-polarised, light settings): 4.2 min on 4 vCPUs (AMD EPYC).", "PBEsol+U relaxation, 3 runs (46 atoms, spin-polarised): from 42 s (18 k-points, 2 steps) to 81 s (16 k-points, 11 steps) on 16 vCPUs (AMD EPYC), summing to 3.2 min.", "PBEsol+U single point with band energies, 2 runs (46 atoms, 60 k-points, spin-polarised): 44 s (bands at 45 k-points) and 78 s (bands at 46 k-points) on 16 vCPUs (AMD EPYC).", "PBEsol+U DFPT permittivity and Born charges with their ground state (46 atoms, 18 k-points, further k-points of its own for the field's response, spin-polarised): 7.6 min on 16 vCPUs (AMD EPYC).", "phonopy, phonon spectrum and thermal properties from given force constants (46 atoms): 15 s on 4 vCPUs (AMD EPYC).", "phonopy, phonon density of states from given force constants (46 atoms): 6 s on 4 vCPUs (AMD EPYC).", "phonopy, phonon dispersion from given force constants (46 atoms): 4 s on 4 vCPUs (AMD EPYC).", "Together these used 275 vCPU-hours."]}}